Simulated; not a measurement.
{"formula": "ZnGa3", "space_group": "Pm-3m", "property": "optical response and colour of a metal", "method": {"name": "r²SCAN", "program": "our DFT code", "known_error": "In our tests on 21 metals, its reflectance near 633 nm missed the measured one by 4 percentage points in the median, but by 19 to 28 in copper, TiN and AuAl₂, and in an earlier test by 38 in VN."}, "notes": ["The spectrum is that of independent particles, without local fields or spin–orbit coupling. The free electrons' damping isn't calculated, but taken as 0.1 eV. The transitions between bands are smeared by 0.1 eV, and their lifetimes, which would smooth peaks and dips, are left out.", "A reflectance is a flat surface's at normal incidence, and the colour is that of its mirror reflection in daylight. They and ε are means over polarisations. The film is free-standing and has that mean ε, and the sunlight is AM1.5G. The sphere is far smaller than the wavelength, and a value for a range is a mean over photon energy.", "The lowest plasmon is taken as the first energy at which ε₁ rises through zero with an ε₂ under 2, or under 5 if that zero is sharp. The strongest peak of energy loss can lie far higher. Over 8 eV ε₁ often grazes zero, so the plasmon can be many eV wide, and another zero could have counted. Its energy hasn't been tested against measurement."], "caution": "The crystal's structure or ground state is in some doubt; see the notes after the results.", "structure": {"cell": {"a": 4.072}, "sites": [["Zn", "1a", 0, 0, 0], ["Ga", "3c", 0, 0.5, 0.5]], "relaxed_in": "r²SCAN", "starting_structure": "a calculated one from the Alexandria database"}, "values": {"unscreened_plasma_energy_of_free_electrons_eV": 11.44, "lowest_plasmon_eV": 13.72, "interband_onset_eV": null, "reflectance_percent": {"450 nm": 93, "550 nm": 93, "633 nm": 94, "650 nm": 93}, "permittivity_at_633_nm": {"ε1": -62, "ε2": 17}, "interband_ε2": {"0.5 eV": 83, "0.75 eV": 92, "1 eV": 107, "1.25 eV": 103, "1.5 eV": 42, "2 eV": 14, "3 eV": 4.6, "5 eV": 0.96}, "plasmonic_quality_−ε1/ε2_at_633_nm": 3.6, "colour_CIELAB": {"L*": 97, "a*": 0, "b*": 0, "C*": 0}, "sunlight_absorbed_by_an_opaque_piece_percent": 8, "daylight_through_a_10_nm_film_percent": 8, "absorption_of_a_small_sphere_in_water_um2_per_um3": {"400 to 700 nm": 1.9, "700 to 1350 nm": 0.59}, "mean_interband_ε2_from_800_to_2500_nm": 90}, "ground_state": {"method": "r²SCAN", "program": "our DFT code", "energy_above_hull_meV_per_atom": 129, "magnetic_order": "none"}, "notes_on_the_results": {"notes": ["With the transitions between bands, the lowest plasmon lies at 13.72 eV, where the mean ε₁ rises through zero and ε₂, with the free electrons' part, is 0.20.", "Up to 8 eV, the mean ε₂ of the transitions between bands has a local peak of 111 at 1.1 eV. It is already over 1 at 0.3 eV, the lowest energy that is looked at, so no onset is given. A clear window, in which it stays under 1 just above the plasmon, is looked for only where the plasmon lies under 5 eV.", "The absorption of a small sphere of it in water has no strong, clear peak between 0.5 and 5 eV, but rises to 22 μm² per μm³ by 5 eV. The sphere's plasmon needs ε₁ near −3.5 and a small ε₂.", "The remaining notes are on the crystal's structure and ground state.", "Only estimates put some other structures of this formula higher, so one may still be lower. They rest on stored DFT results in ABINIT's r²SCAN, shifted by a fit to the scale of our DFT code's r²SCAN. Only the shift depends on structures that a learned potential relaxed."]}, "run_times": {"this_property": ["Our DFT code, r²SCAN single point with independent-particle optics (4 atoms, 864 k-points, 49 bands, k·p interpolation between the k-points): 37 s on 4 vCPUs (Intel Xeon)."]}}